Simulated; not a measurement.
{"formula": "CsGdHgSe3", "space_group": "Cmcm", "property": "relaxed structure and ground state", "method": {"name": "vdW-DF3-opt2", "program": "VASP 6.6.1", "in_general": "The crystal is relaxed with density functional theory in VASP, a plane-wave PAW code, using vdW-DF3-opt2, a nonlocal van der Waals functional, with spin. DFT starts from a learned potential's guess (PET-MAD or PET-OMat) where that lies near the starting structure, and from the starting structure too where the guess goes far. A few collinear magnetic orders are tried wherever a moment survives, and the relaxation keeps the starting symmetry unless such an order lowers it. All this is at 0 K, for perfectly ordered crystals, without zero-point energy, spin–orbit coupling or a Hubbard U. VASP gives the energies, forces and stresses, and our own optimiser moves the atoms and the cell, with the stress corrected for the finite cutoff."}, "caution": "Some of these results are doubtful; see the notes after them.", "values": {"volume_Å3_per_atom": 31.1, "density_g_per_cm3": 6.48, "formation_energy_eV_per_atom": -1.272, "band_gap_eV": 1.08, "least_direct_gap_eV": 1.22, "magnetic_order": "ferromagnetic", "net_spin_moment_μB_per_formula_unit": 7.0, "largest_atomic_spin_moment_μB": 6.89}, "structure": {"cell": {"a": 4.277, "b": 15.764, "c": 11.071}, "sites": [["Cs", "4c", 0, 0.2553, 0.25], ["Gd", "4a", 0, 0, 0], ["Hg", "4c", 0, 0.5469, 0.25], ["Se", "4c", 0, 0.9372, 0.25], ["Se", "8f", 0, 0.3759, 0.5407]], "relaxed_in": "vdW-DF3-opt2", "starting_structure": "a measured one from the Crystallography Open Database", "before_relaxation": {"space_group": "Cmcm", "cell": {"a": 4.276, "b": 15.877, "c": 11.114}, "sites": [["Cs", "4c", 0, 0.2566, 0.25], ["Gd", "4a", 0, 0, 0], ["Hg", "4c", 0, 0.546, 0.25], ["Se", "4c", 0, 0.9392, 0.25], ["Se", "8f", 0, 0.3772, 0.544]]}}, "measured": ["Measured at 153 K: a = 4.276 Å, b = 15.877 Å and c = 11.114 Å (Mitchell et al., Inorganic Chemistry, 2003; COD 4313801). The relaxed volume is 1.1% smaller. In the measured cell, the relaxed fractional coordinates put every atom within 0.05 Å of its measured place."], "notes_on_the_results": {"notes": ["Relaxed CsGdHgSe₃: space group Cmcm, 12 atoms in the primitive cell, 31.10 Å³ per atom, 6.48 g/cm³", "Neighbours: Cs has 8 Se (2 at 3.58, 2 at 3.74 and 4 at 3.77 Å). Gd has 6 Se (4 at 2.93 and 2 at 2.94 Å) [GdSe₆ octahedron, angles 85 to 95°]. Hg has 4 Se (2 at 2.62 and 2 at 2.75 Å) [HgSe₄ tetrahedron, angles 102 to 125°]. Se1 has 2 Hg at 2.75 Å, 2 Gd at 2.94 Å and 2 Cs at 3.58 Å. Se2 has 1 Hg at 2.62 Å, 2 Gd at 2.93 Å and 3 Cs (1 at 3.74 and 2 at 3.77 Å). The shortest Gd–Hg distance is 3.57 Å and Cs–Hg 3.92 Å.", "Formation energy: −1.272 eV per atom, from bcc Cs (space group Im-3m), hcp Gd (space group P6_3/mmc, antiferromagnetic in vdW-DF3-opt2, unlike the real metal), bcc Hg (space group Im-3m; vdW-DF3-opt2 puts this form 17 meV per atom lower than α-Hg) and trigonal Se (space group P3_121).", "Magnetism: undecided, since the lowest states are too close to rank with confidence. One has opposed spins and no net moment, and the results here are for another, which is ferromagnetic, with a net moment of 7.00 μB per formula unit (μ₀M = 0.437 T). The pairs that Se bridges at over 140° are Gd–Se–Gd at 5.54 Å (141°). The moments within atomic spheres, whose radii are about 0.4 of each atom's shortest bond and so grow with it, are Gd 6.89 μB.", "No state is clearly lower than this one, of those found from nine collinear starts. On the structure relaxed from parallel spins, rougher runs with fewer k-points give the states these energies in meV per Gd, by the share of Gd–Gd pairs that are opposed: all at 4.28 Å, half at 5.54 Å and half at 8.17 Å, −5.6; all at 4.28 Å, all at 5.54 Å and half at 8.17 Å, −5.3; all at 4.28 Å, none at 5.54 Å and half at 8.17 Å, −3.6; none at 4.28 Å, all at 5.54 Å and all at 8.17 Å, −3.0; parallel, 0. With each relaxed and with the full k-points, the lowest of them lies 1.6 meV per Gd below this state, which is too little to count. The list leaves out further states, from −2.1 up.", "Band gap (vdW-DF3-opt2): 1.08 eV, from the top of the valence bands at Γ in the majority spin to the bottom of the conduction bands at the zone-boundary point k = (0, 1, 0) in the other. The least direct gap within one spin is 1.22 eV, at Γ. Here k is in the reciprocal axes of the conventional cell."]}, "run_times": {"this_calculation": ["VASP, vdW-DF3-opt2 single point, 6 runs (12 atoms, spin-polarised): from 80 s (24 k-points, light settings) to 6.2 min (81 k-points) on 16 vCPUs, summing to 16 min.", "VASP, vdW-DF3-opt2 single point, 10 runs (24 atoms, spin-polarised): from 2.5 min (8 k-points, light settings) to 23 min (12 k-points, light settings) on 32 vCPUs (AMD EPYC), summing to 1.9 h.", "The learned potential PET-OMat, finite-difference Hessian to precondition DFT's relaxation, 2 runs: 13 s (12 atoms) and 14 s (24 atoms) on 4 vCPUs (AMD EPYC).", "VASP, vdW-DF3-opt2 relaxation (12 atoms, 20 k-points, spin-polarised, 4 steps): 10 min on 16 vCPUs (AMD EPYC).", "VASP, vdW-DF3-opt2 relaxation, 2 runs (24 atoms, 8 k-points, spin-polarised, 3 steps): 12 to 17 min each on 32 vCPUs (AMD EPYC).", "VASP, vdW-DF3-opt2 single point with band energies (12 atoms, 81 k-points, bands at 58 k-points, spin-polarised): 11 min on 16 vCPUs (Intel Xeon).", "Together these used 88 vCPU-hours."]}}